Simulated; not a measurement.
{"formula": "LaPO4", "space_group": "P2_1/c", "property": "electronic permittivity and Born charges", "method": {"name": "HSE06 perturbation theory, with the ions held, on the structure from r²SCAN", "program": "dft", "known_error": "In our tests of HSE06 on 19 crystals without moments, the electronic permittivity was typically 2% from the measured one, and at worst 35% too low."}, "notes": ["The indices and the reflectance, at normal incidence, hold well below the gap and above the vibrations, and the polarisability is by Clausius and Mossotti's relation. A single permittivity is a mean over directions, and the single index and the reflectance follow from the mean electronic permittivity. The principal indices are listed lowest first, and the birefringence is their spread.", "Tensors have x along a and y in the plane of a and b, and a Born tensor is that of the atom at its site's listed position, with a row for each direction of the field. An element's sites are numbered in the structure's order.", "The structure's stability wasn't tested in HSE06.", "The remaining notes are on the crystal's structure and ground state.", "The gap in r²SCAN is typically 20 to 30% too narrow, by our tests."], "caution": "The crystal's structure or ground state is in some doubt; see the notes after the results.", "values": {"electronic_permittivity": 3.18, "refractive_index": 1.78, "principal_refractive_indices": [1.763, 1.766, 1.82], "birefringence": 0.057, "reflectance_below_the_gap": 0.079, "electronic_polarisability_Å3_per_formula_unit": 7.75, "electronic_permittivity_tensor": [[3.31, 0, -0.02], [0, 3.11, 0], [-0.02, 0, 3.12]], "born_charges_e": [{"site": "La", "mean": 4.22, "tensor": [[4.26, 0.19, -0.09], [0.09, 4.21, -0.1], [-0.11, -0.2, 4.18]]}, {"site": "P", "mean": 3.6, "tensor": [[4.1, 0.07, 0.02], [0.02, 3.37, 0.06], [0.08, 0.02, 3.32]]}, {"site": "O1", "mean": -1.97, "tensor": [[-1.83, -0.44, -0.11], [-0.46, -2.28, -0.15], [-0.1, -0.08, -1.8]]}, {"site": "O2", "mean": -1.96, "tensor": [[-2.25, -0.44, 0.15], [-0.43, -2.51, 0.25], [0.1, 0.31, -1.12]]}, {"site": "O3", "mean": -1.95, "tensor": [[-2.15, 0.26, 0.33], [0.24, -1.55, -0.55], [0.33, -0.47, -2.15]]}, {"site": "O4", "mean": -1.93, "tensor": [[-2.13, 0.08, -0.31], [0.1, -1.24, 0.55], [-0.31, 0.5, -2.43]]}]}, "measured": ["Measured: refractive index 1.785 (monazite, at 589 nm, least principal value).", "Measured: refractive index 1.787 (monazite, at 589 nm, middle principal value).", "Measured: refractive index 1.84 (monazite, at 589 nm, greatest principal value)."], "structure": {"cell": {"a": 6.511, "b": 7.097, "c": 8.299, "beta": 126.42}, "sites": [["La", "4e", 0.1818, 0.16, 0.2826], ["P", "4e", 0.3078, 0.6638, 0.1953], ["O", "4e", 0.1173, 0.6693, 0.6195], ["O", "4e", 0.1958, 0.5078, 0.2506], ["O", "4e", 0.3293, 0.6075, 0.0264], ["O", "4e", 0.4186, 0.215, 0.1291]], "relaxed_in": "r²SCAN", "starting_structure": "a measured one from the Crystallography Open Database"}, "ground_state": {"method": "r²SCAN", "program": "dft", "energy_above_hull_meV_per_atom": 0, "magnetic_order": "none"}, "notes_on_the_results": {"notes": ["The remaining notes are on the crystal's structure and ground state.", "Only estimates put some other structures of this formula higher, so one may still be lower. They rest partly on a stored DFT result in the DFT code's r²SCAN, and partly on structures that a learned potential relaxed, and DFT didn't."]}, "run_times": {"this_property": ["HSE06 single point (24 atoms, 8 k-points): 15 s on 16 vCPUs (AMD EPYC).", "HSE06 DFPT permittivity and Born charges with their ground state (24 atoms, 8 k-points): 7.0 min on 16 vCPUs (AMD EPYC).", "Together these used 1.9 vCPU-hours."]}}